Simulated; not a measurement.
{"series": "HF splitting across the bonds of amorphous HfAl₂O₅", "what_changes": "the bond", "about": "These values are gathered from the members' own records, and the series may have further members that aren't given here. A pair of members is compared in the methods that have both. The methods disagree on it if two put it in opposite orders, each by more than any stated margin, and it's otherwise too close to tell if one is within that margin. Signs are counted likewise. A percentage is null where the mean size is within the margin. Agreement between methods doesn't show that they're right.", "quantities": [{"quantity": "the lowest energy of reaction, in eV", "methods_and_checks": ["Plane-wave PAW DFT in VASP 6.6.1, at Γ, in periodic amorphous cells with no surface, which a learned potential quenched or annealed and DFT relaxed. The learned potential PET-MAD searched the bonds, and r²SCAN+rVV10 repeated a few. The other methods are single points at its structures. A molecule H–Y splits across a bond M–X, to give M–Y and X–H. It reacts, with no second one to help it, and energies have no zero-point term. A top is a path's highest saddle, and its barrier counts from the lowest minimum found before it, inside the film. A lowest value is among the few bonds that DFT repeated, and a typical one is a mean over about three near the potential's median. Energies over the free gas include the strain of making room in a cell of fixed volume, which a surface would spare, and which can outweigh the bonds' own energies in a dense film or for a large molecule. At a metal, Y usually ends among several cations, of which M is only one and needn't be the nearest, so a film's different bonds can give much the same products. In a silicate X may have no second Si, so that the reaction there cuts no bridge between two Si. These reactions missed our thin check against measurements: the lowest energies of reaction were about 1.1 eV (530%) too low, the measured ones lay between our lowest and typical ones, and one of three orders was wrong. In small molecules all four functionals put such tops about 0.2 eV (15%) under CCSD(T)'s, so their agreement doesn't bound the error. A typical value is also unsure by about 0.2 eV (11 to 27%), from the choice of bonds. In films with a metal, a harder search moved values by up to 0.4 eV (about half their size), and a large molecule's typical ones by far more."], "members": [{"member": "Al–O", "note": "With the gas taken from the path's start, the film relaxes to a form 0.76 eV over its first, so energies over the bare film may be too high by as much.", "r²SCAN+rVV10": -1.7, "r²SCAN": -1.51, "rev-vdW-DF2": -1.34, "PBE0-D3(BJ)": -1.5}, {"member": "Hf–O", "note": "M and X stay bonded.", "r²SCAN+rVV10": -1.45, "r²SCAN": -1.25, "rev-vdW-DF2": -1.03, "PBE0-D3(BJ)": -1.33}], "agreement": {"margin": 0.1, "all methods": {"on_each_member's_sign": {"agree": 2, "disagree": 0}, "on_each_pair's_order": {"agree": 1, "disagree": 0}}, "r²SCAN against r²SCAN+rVV10": {"on_each_member's_sign": {"agree": 2, "disagree": 0}, "on_each_pair's_order": {"agree": 1, "disagree": 0}, "mean_difference": 0.195, "mean_absolute_difference_as_percent_of_the_mean_size": 12.4, "mean_absolute_difference_in_changes_between_members_as_percent_of_their_mean_size": 4.0}, "rev-vdW-DF2 against r²SCAN+rVV10": {"on_each_member's_sign": {"agree": 2, "disagree": 0}, "on_each_pair's_order": {"agree": 1, "disagree": 0}, "mean_difference": 0.39, "mean_absolute_difference_as_percent_of_the_mean_size": 24.8, "mean_absolute_difference_in_changes_between_members_as_percent_of_their_mean_size": 24.0}, "PBE0-D3(BJ) against r²SCAN+rVV10": {"on_each_member's_sign": {"agree": 2, "disagree": 0}, "on_each_pair's_order": {"agree": 1, "disagree": 0}, "mean_difference": 0.16, "mean_absolute_difference_as_percent_of_the_mean_size": 10.2, "mean_absolute_difference_in_changes_between_members_as_percent_of_their_mean_size": 32.0}}}, {"quantity": "a typical energy of reaction, in eV", "methods_and_checks": ["Plane-wave PAW DFT in VASP 6.6.1, at Γ, in periodic amorphous cells with no surface, which a learned potential quenched or annealed and DFT relaxed. The learned potential PET-MAD searched the bonds, and r²SCAN+rVV10 repeated a few. The other methods are single points at its structures. A molecule H–Y splits across a bond M–X, to give M–Y and X–H. It reacts, with no second one to help it, and energies have no zero-point term. A top is a path's highest saddle, and its barrier counts from the lowest minimum found before it, inside the film. A lowest value is among the few bonds that DFT repeated, and a typical one is a mean over about three near the potential's median. Energies over the free gas include the strain of making room in a cell of fixed volume, which a surface would spare, and which can outweigh the bonds' own energies in a dense film or for a large molecule. At a metal, Y usually ends among several cations, of which M is only one and needn't be the nearest, so a film's different bonds can give much the same products. In a silicate X may have no second Si, so that the reaction there cuts no bridge between two Si. These reactions missed our thin check against measurements: the lowest energies of reaction were about 1.1 eV (530%) too low, the measured ones lay between our lowest and typical ones, and one of three orders was wrong. In small molecules all four functionals put such tops about 0.2 eV (15%) under CCSD(T)'s, so their agreement doesn't bound the error. A typical value is also unsure by about 0.2 eV (11 to 27%), from the choice of bonds. In films with a metal, a harder search moved values by up to 0.4 eV (about half their size), and a large molecule's typical ones by far more."], "members": [{"member": "Al–O", "note": "It's over 3 bonds. The potential found a path of this reaction's own at only 3 of 24 random bonds. M and X stay bonded at 3 of them.", "r²SCAN+rVV10": -0.35, "r²SCAN": -0.14, "rev-vdW-DF2": -0.02, "PBE0-D3(BJ)": -0.18}, {"member": "Hf–O", "note": "It's over 3 bonds. The potential found a path of this reaction's own at only 9 of 24 random bonds.", "r²SCAN+rVV10": -0.38, "r²SCAN": -0.17, "rev-vdW-DF2": 0.0, "PBE0-D3(BJ)": -0.24}], "agreement": {"margin": 0.1, "all methods": {"on_each_member's_sign": {"agree": 0, "disagree": 0, "too_close_to_tell": 2}, "on_each_pair's_order": {"agree": 0, "disagree": 0, "too_close_to_tell": 1}}, "r²SCAN against r²SCAN+rVV10": {"on_each_member's_sign": {"agree": 2, "disagree": 0}, "on_each_pair's_order": {"agree": 0, "disagree": 0, "too_close_to_tell": 1}, "mean_difference": 0.21, "mean_absolute_difference_as_percent_of_the_mean_size": 57.5, "mean_absolute_difference_in_changes_between_members_as_percent_of_their_mean_size": null}, "rev-vdW-DF2 against r²SCAN+rVV10": {"on_each_member's_sign": {"agree": 0, "disagree": 0, "too_close_to_tell": 2}, "on_each_pair's_order": {"agree": 0, "disagree": 0, "too_close_to_tell": 1}, "mean_difference": 0.355, "mean_absolute_difference_as_percent_of_the_mean_size": 97.3, "mean_absolute_difference_in_changes_between_members_as_percent_of_their_mean_size": null}, "PBE0-D3(BJ) against r²SCAN+rVV10": {"on_each_member's_sign": {"agree": 2, "disagree": 0}, "on_each_pair's_order": {"agree": 0, "disagree": 0, "too_close_to_tell": 1}, "mean_difference": 0.155, "mean_absolute_difference_as_percent_of_the_mean_size": 42.5, "mean_absolute_difference_in_changes_between_members_as_percent_of_their_mean_size": null}}}]}